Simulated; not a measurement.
{"formula": "Bi5V2O12", "space_group": "C2", "property": "band gap and magnetic moments under pressure", "method": {"name": "r²SCAN+U (U = 1 eV on V), from cells of slightly less and more volume with the shape and atoms relaxed, at 0 K", "program": "dft", "known_error": "In our tests of r²SCAN on nine mostly stiff crystals without moments, the gap's dE/d ln V was on average 1.0 eV from the measured one and its dE/dP 7 meV per GPa, though a soft crystal's error per GPa can be many times that, and those tests say nothing of a magnet's slopes."}, "notes": ["The slopes leave out spin–orbit coupling, which can change them.", "The remaining notes are on the crystal's structure and ground state.", "r²SCAN+U can choose the wrong magnetic order, or give one to a crystal that really has none.", "A U can give moments to a compound with one d electron that really has none, as it does the metal SrVO₃, and VO₂, whose ions really pair.", "With a U, an order of the d orbitals can distort a crystal far more than it really does."], "caution": "Some of these results are doubtful; see the notes after them.", "structure": {"cell": {"a": 12.527, "b": 6.048, "c": 7.433, "beta": 107.02}, "sites": [["Bi", "2a", 0, 0, 0], ["Bi", "4c", 0.1853, 0.4959, 0.8571], ["Bi", "4c", 0.1881, 0.4968, 0.33], ["V", "2b", 0, 0.2025, 0.5], ["V", "2b", 0, 0.7362, 0.5], ["O", "4c", 0.0006, 0.0115, 0.6774], ["O", "4c", 0.0015, 0.4975, 0.3229], ["O", "4c", 0.1473, 0.259, 0.0756], ["O", "4c", 0.1497, 0.2609, 0.574], ["O", "4c", 0.1513, 0.7445, 0.0753], ["O", "4c", 0.1517, 0.7477, 0.5772]], "relaxed_in": "r²SCAN+U (U = 1 eV on V)", "starting_structure": "a calculated one from the Alexandria database"}, "values": {"gap_slope_with_pressure_meV_per_GPa": null, "gap_slope_with_log_volume_eV": null, "least_direct_gap_slope_with_log_volume_eV": null, "log_moment_slope_with_log_volume": null, "hydrostatic_bulk_modulus_GPa": null}, "ground_state": {"method": "r²SCAN+U", "program": "dft", "energy_above_hull_meV_per_atom": 79, "band_gap_eV": 1.46, "band_gap_with_spin_orbit_eV": 1.38, "magnetic_order": "antiferromagnetic"}, "notes_on_the_results": {"notes": ["Under pressure the cell has a strain that costs next to nothing, so no slope is given.", "A small strain leads to a lower energy, so the structure may be unstable, and these results are for it with its symmetry kept.", "The remaining notes are on the crystal's structure and ground state.", "The crystal's relaxation began in space group C2/m with 19 atoms in the primitive cell, and didn't keep that symmetry."]}, "run_times": {"this_property": ["r²SCAN+U relaxation in a fixed cell, 5 runs (38 atoms, 72 k-points, spin-polarised): from 6.9 min (8 steps) to 11 min (11 steps) on 16 vCPUs (AMD EPYC), summing to 45 min."]}}